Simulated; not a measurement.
{"formula": "Cs3Ag2HgCl9", "space_group": "P-3m1", "property": "band gap", "method": {"name": "HSE06, without phonons or spin–orbit coupling, but for the values that name the coupling", "program": "dft", "known_error": "In our tests HSE06 closed several narrow gaps, of up to 0.3 eV, and an optical one of 0.75 eV. A zero can also be false where the real crystal has a lower symmetry."}, "notes": ["The calculation keeps the crystal's symmetry, so it could miss a gap that needs orbitals or charges to order, or atoms to pair.", "The remaining notes are on the crystal's structure and ground state.", "By the formula's charges, there are holes on its Ag, its Hg or its anions, which r²SCAN+rVV10 may spread too far. So the real crystal may have moments or a gap, as most other salts with such holes do in our calculations."], "values": {"band_gap_eV": 0.0, "band_gap_with_spin_orbit_eV": 0.0}, "structure": {"cell": {"a": 7.291, "c": 8.934}, "sites": [["Cs", "1a", 0, 0, 0], ["Cs", "2d", "1/3", "2/3", 0.3333], ["Ag", "2d", "1/3", "2/3", 0.8396], ["Hg", "1b", 0, 0, 0.5], ["Cl", "3e", 0.5, 0, 0], ["Cl", "6i", 0.1686, 0.8314, 0.6702]], "relaxed_in": "r²SCAN+rVV10", "starting_structure": "a calculated one from the Alexandria database"}, "ground_state": {"method": "r²SCAN+rVV10", "program": "dft", "energy_above_hull_meV_per_atom": 7, "band_gap_eV": 0.0, "band_gap_with_spin_orbit_eV": 0.0, "magnetic_order": "none"}, "notes_on_the_results": {"notes": ["When HSE06 is made self-consistent with spin–orbit coupling, there is still no gap.", "The remaining notes are on the crystal's structure and ground state.", "The ground state's Fermi level lies about 0.6 eV below a gap of about 1.1 eV, with 2 holes between them for every 15 atoms."]}, "run_times": {"this_property": ["HSE06 single point with band energies (15 atoms, 36 k-points, bands at 4 k-points): 71 s on 16 vCPUs (Intel Xeon).", "HSE06 single point (15 atoms, 36 k-points): 21 s on 16 vCPUs (Intel Xeon).", "r²SCAN+SOC single point with band energies (15 atoms, 100 k-points, with a search for the band edges over many further k-points): 35 s on 16 vCPUs (Intel Xeon).", "HSE06+SOC single point with band energies (15 atoms, 36 k-points, bands at 2 k-points): 5.2 min on 32 vCPUs (Intel Xeon).", "r²SCAN single point (15 atoms, 36 k-points): 12 s on 4 vCPUs (Intel Xeon).", "r²SCAN single point (15 atoms, 288 k-points): 10 s on 16 vCPUs (Intel Xeon).", "r²SCAN single point with band energies (15 atoms, 144 k-points, bands at 74 k-points): 32 s on 16 vCPUs (Intel Xeon).", "Together these used 3.5 vCPU-hours."]}}